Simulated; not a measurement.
{"formula": "Ba2SrWO6", "space_group": "I4/m", "property": "band gap", "method": {"name": "HSE06, without phonons or spin–orbit coupling, but for the values that name the coupling", "program": "dft"}, "notes": ["HSE06's band edges were sought on its k-mesh, at points where the ground state's bands lie at or near their edges, and where its own levels pointed to a narrower gap. So a place that symmetry doesn't fix is usually taken from those bands, and is only rough.", "The change that spin–orbit coupling makes to the gap is from HSE06 made self-consistent with it.", "Coordinates of k are in the reciprocal axes of the conventional cell."], "values": {"band_gap_eV": 4.4, "gap_type": "indirect", "valence_top_at": "near k = (0.27, 0.01, 0.96)", "conduction_bottom_at": "zone-boundary point k = (0.5, 0.5, 0)", "least_direct_gap_eV": 4.45, "least_direct_gap_at": "zone-boundary point k = (0.5, 0.5, 0)", "band_gap_with_spin_orbit_eV": 4.38, "least_direct_gap_with_spin_orbit_eV": 4.43}, "structure": {"cell": {"a": 6.028, "c": 8.701}, "sites": [["Ba", "4d", 0, 0.5, 0.25], ["Sr", "2a", 0, 0, 0], ["W", "2b", 0, 0, 0.5], ["O", "4e", 0, 0, 0.2779], ["O", "8h", 0.227, 0.3337, 0]], "relaxed_in": "r²SCAN", "starting_structure": "a calculated one from the Open Quantum Materials Database"}, "ground_state": {"method": "r²SCAN", "program": "dft", "energy_above_hull_meV_per_atom": 0, "band_gap_eV": 3.39, "band_gap_with_spin_orbit_eV": 3.37, "magnetic_order": "none"}, "notes_on_the_results": {"on_the_method": {"known_error": "In our tests on 35 oxides of early transition metals to which it gave over 4 eV, HSE06's gap was always wider than the measured one, mostly an edge of absorption, by 1.0 eV on average."}}, "run_times": {"this_property": ["HSE06 single point with band energies, 2 runs (10 atoms, 3×3×3 k-mesh): 8 s (bands at 2 k-points) and 9 s (bands at 6 k-points) on 16 vCPUs (AMD EPYC).", "HSE06+SOC single point with band energies (10 atoms, 3×3×3 k-mesh, bands at 2 k-points): 43 s on 16 vCPUs (AMD EPYC).", "Together these used 16 vCPU-minutes."]}}